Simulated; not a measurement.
{"formula": "MnFe3Co4", "space_group": "Im-3m", "property": "magnetocrystalline anisotropy and orbital moments", "method": {"name": "r²SCAN with spin–orbit coupling, by second variation with a local stand-in for r²SCAN's exchange–correlation kernel in the spins' response", "program": "dft", "known_error": "We haven't tested its orbital moments against measurements."}, "notes": ["Orbital moments are means over a site's atoms, within atomic spheres, in second variation, and positive where parallel to the atom's spin.", "The finest k-mesh has 512 points, with 62 empty bands and a smearing of 0.1 eV.", "The remaining notes are on the crystal's structure and ground state.", "r²SCAN can give a metal moments that are too large, or that the real one lacks, and can choose the wrong order."], "structure": {"cell": {"a": 5.688}, "sites": [["Mn", "2a", 0, 0, 0], ["Fe", "6b", 0, 0.5, 0.5], ["Co", "8c", 0.25, 0.25, 0.25]], "relaxed_in": "r²SCAN", "starting_structure": "a calculated one, made by putting other elements into a structure from the Materials Project or the Crystallography Open Database and relaxing it with the learned potential PET-OMat"}, "values": {"anisotropy_constant_MJ_per_m3": null, "spin_magnetisation_T": 2.4, "orbital_moments_μB": {"spins along a": {"Mn": 0.007, "Fe": 0.043, "Co": 0.056}}}, "ground_state": {"method": "r²SCAN", "program": "dft", "energy_above_hull_meV_per_atom": 0, "magnetic_order": "ferromagnetic"}, "notes_on_the_results": {"notes": ["Spin–orbit coupling is added to the collinear state by second variation. In r²SCAN the spin moments within atomic spheres are Mn 3.30, Fe 3.05, Co 1.85 μB.", "The crystal and its order are cubic, so to second order in the coupling no direction is favoured. The fourth-order constant that is left isn't calculated. In a metal it is usually some hundredths of a MJ/m³, but can be much more where an atom has a large orbital moment."]}, "run_times": {"this_property": ["r²SCAN single point with force-theorem magnetic anisotropy (8 atoms, 8×8×8 k-mesh, spin-polarised): 37 s on 4 vCPUs (AMD EPYC)."]}}